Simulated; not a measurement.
{"film": "amorphous In–Ga oxide (In:Ga = 1:5)", "defect": "an oxygen vacancy", "method": "Plane-wave PAW DFT in VASP 6.6.1, with the potentials In_d, Ga_d_GW, Zn, O and H, at 450 eV, in a periodic amorphous cell of about 72 metal atoms, made self-consistent at the one k-point (¼, ¼, ¼). Each run begins with a rough one in PBEsol, which in a charged cell gives a BRMIX warning, as it starts from neutral atoms. Every run is a single point at a structure that r²SCAN relaxed in our DFT code, in a cell that a learned potential had quenched. A defect's structure is a minimum from a search about one site. It needn't be the lowest there, nor its charge the stable one. The cell has one defect for about 100 O, and a uniform background cancels any charge. Its O are matched to the perfect film's by the least movement, which also names any vacant site, and a distance from the defect is from the nearest of that site and its H. r²SCAN and LAK are meta-GGAs, and HSE06 is a screened hybrid. A quadrupole coupling, as NMR sees it, is C_Q = eQV_zz/h, where V_zz is the largest principal value in size of the electric field gradient at the nucleus, with the atoms at rest and no spin. η is that tensor's asymmetry, from 0 to 1, and near 1 the sign of C_Q means little. Q is 2.85783 for ²H, −25.58 for ¹⁷O, 772 for ¹¹⁵In, 107 for ⁷¹Ga and 122 for ⁶⁷Zn, in mb (Pyykkö, Mol. Phys. 116, 1328, 2018), the last good to 8%. The cores are frozen, so their polarisation is left out. The atoms described are any H, any hydroxyl's O, the nearest metal to any H on metal and, where electrons are trapped, the nearby metal or pair of metals whose spheres gain most s electrons in r²SCAN. Beside an H, those must also match the metals that hold the electrons in our DFT code. If that leaves no O or no metal, the most changed one is added, which is that within 4 Å whose 1s level the defect moves most, up or down. In, Ga and Zn count as bonded to O within 2.65, 2.35 and 2.5 Å, and to H within 2.45, 2.2 and 2.25, and H to O within 1.3.", "film's_making": "The film is modelled by 8 cubic, periodic and stoichiometric cells of 180 atoms, with no surface and no hydrogen of their own. A learned potential cooled each from a melt, at 10 K/ps from 1,900 to 700 K, at no pressure. r²SCAN relaxed the cells to zero pressure, though a cube keeps a shear stress of about 1 GPa, and aged them: it put a vacancy (neutral, and +2) or a proton at each O, or a hydride beside each metal atom, relaxed, undid that and relaxed again, and kept any form that was over 0.04 eV lower with no O–O or metal–metal bond. A wider search can still find lower ones. A sputtered or ALD film isn't made so, and its structure may differ.", "known_errors": "Against PySCF's r²SCAN with all electrons in 11 small molecules, the gradients at In, Ga and Zn were on average 10 to 12% too small with the usual potentials, and 2 to 4% with semicore ones, which free the next s and p shells. With either they were about 4% too small at O, and 3% too large at H. In four cells of amorphous InGaZnO₄, semicore potentials raised In's by 10%, Ga's by 9% and Zn's by 4%. No value here is corrected for that. In five defects' cells with the usual potentials, a cutoff of 600 eV or four k-points moved an element's in r²SCAN by under 1% on average. No larger cell was tried, and no second code has repeated a film.", "lab_check": "Against seven measured couplings of Zn, Ga and O in crystalline oxides and hydroxides, r²SCAN's median miss was 20%, which misses our bar of 15%, LAK's 20% and HSE06's 18%. r²SCAN's were 20 to 26% too small at three Ga, 43% at the one Zn, and up to 17% too large at three O. With semicore potentials, which we tried afterwards, its median miss was 18%. We found none at In or H, or in a film.", "series": "Quadrupole couplings: oxygen vacancies in amorphous In–Ga oxide (In:Ga = 1:5)", "cell": {"name": "cell 2, site 84", "atoms_with_no_defect": "In12 Ga60 O108", "side_Å": 12.98, "film's_density_g/cm³": 5.5}, "charge": "+2", "metals_about_the_vacant_site_in_the_perfect_film": "In2Ga2", "atoms_within_4_Å_of_the_defect_or_described_below,_by_their_numbers_in_this_cell,_xyz_in_Å": "the vacant site: 0.00 0.00 0.00; Ga 24: 1.61 -1.10 0.47; In 6: -0.88 1.18 1.84; O 83: 0.40 -2.34 0.80; O 134: 2.38 0.57 0.60; O 172: -2.00 1.62 0.13; O 73: 0.74 0.03 2.62; O 177: 1.98 -1.51 -1.41; O 121: 0.62 0.74 -2.82; In 1: 1.82 2.35 -0.45; O 105: 0.88 2.54 1.48; Ga 58: 0.82 -1.11 -2.83; O 155: -2.79 -1.45 -0.34; In 0: -1.22 2.02 -2.24; O 157: -0.80 -1.95 -2.65; Ga 22: -1.78 -2.60 -1.25; O 148: -2.59 0.50 -2.39; O 152: 0.34 3.20 -1.64; Ga 16: 2.14 1.50 2.64; O 80: -2.45 0.19 2.85; O 153: 3.28 -1.91 0.84; In 10: -3.87 0.34 -0.72", "about_this_form": ["The film doesn't go back once this defect is undone, so its changes include a lasting rearrangement."], "nuclei": [{"nucleus": "¹⁷O of atom 177", "is": "the most changed O within 4 Å", "neighbours_(and_how_many_O_each_metal_has)": "Ga at 1.87 Å (5 O), Ga at 1.88 Å (4 O), Ga at 1.96 Å (4 O)", "from_the_defect_Å": 2.87, "in_the_perfect_film": "Ga at 1.81 Å (5 O), Ga at 1.84 Å (4 O), Ga at 2.31 Å (6 O)", "moved_from_there_Å": 0.13, "in_the_perfect_film_in_r²SCAN": {"C_Q_MHz": -4.98, "η": 0.9}, "C_Q_MHz": {"r²SCAN": 5.79, "LAK": 5.42, "HSE06": 6.0}, "η": {"r²SCAN": 0.64, "LAK": 0.65, "HSE06": 0.64}}, {"nucleus": "¹¹⁵In of atom 1", "is": "the most changed metal within 4 Å", "neighbours": "O at 2.07, 2.08, 2.13, 2.15 and 2.15 Å; nearest metal Ga at 2.93 Å", "from_the_defect_Å": 3.0, "in_the_perfect_film": "O at 2.09, 2.10, 2.11, 2.17, 2.25 and 2.39 Å; nearest metal Ga at 2.92 Å", "moved_from_there_Å": 0.96, "in_the_perfect_film_in_r²SCAN": {"C_Q_MHz": 242, "η": 0.52}, "C_Q_MHz": {"r²SCAN": 372, "LAK": 366, "HSE06": 388}, "η": {"r²SCAN": 0.18, "LAK": 0.18, "HSE06": 0.18}}], "other_atoms_within_4_Å": {"columns": "the atom (and its neighbours), its distance from the defect in Å, C_Q in MHz in the perfect film in r²SCAN, the same here in r²SCAN, LAK and HSE06, and η here in r²SCAN", "rows": ["Ga 24 (4 O, was 6 O) 2.00 27.2 -38.5 -38.6 -40.4 0.16", "In 6 (5 O, was 6 O) 2.35 156 162 158 171 0.87", "O 83 (Ga2, was Ga3) 2.50 5.12 5.66 5.33 5.84 0.94", "O 134 (InGa3) 2.52 1.59 4.41 4.27 4.48 0.53", "O 172 (In3Ga) 2.57 2.50 -3.42 -3.25 -3.59 0.99", "O 73 (InGa2, was InGa3) 2.72 -3.14 -4.47 -4.31 -4.61 0.75", "O 121 (InGa2, was In2Ga2) 2.98 3.39 5.19 4.79 5.44 0.30", "O 105 (In2Ga2) 3.06 -4.09 2.23 2.20 2.22 0.80", "Ga 58 (4 O) 3.15 -6.0 8.0 8.0 8.4 0.90", "O 155 (In2Ga) 3.16 5.04 4.75 4.37 4.99 0.81", "In 0 (6 O) 3.26 -429 -351 -349 -368 0.17", "O 157 (InGa2) 3.39 5.71 5.61 5.31 5.77 0.43", "Ga 22 (4 O, was 5 O) 3.39 25.6 22.4 22.6 23.3 0.72", "O 148 (In2Ga) 3.56 5.88 5.99 5.57 6.22 0.63", "O 152 (In2Ga) 3.61 5.41 6.05 5.68 6.26 0.51", "Ga 16 (6 O) 3.71 8.2 -12.4 -12.6 -12.8 0.47", "O 80 (InGa2) 3.77 5.41 5.40 5.04 5.58 0.69", "O 153 (Ga4) 3.89 2.35 -2.10 -1.94 -2.22 0.92", "In 10 (6 O) 3.96 98 169 168 176 0.51"]}, "run_times": ["r²SCAN ground state, with core levels and field gradients, in VASP, 2 runs (179 to 180 atoms): 622 to 685 s each on 16 vCPUs (AMD EPYC, Intel Xeon).", "LAK ground state, with core levels and field gradients, in VASP (179 atoms): 793 s on 16 vCPUs (AMD EPYC).", "HSE06 ground state, with core levels and field gradients, in VASP (179 atoms): 4,440 s on 16 vCPUs (AMD EPYC)."]}